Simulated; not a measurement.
{"formula": "Na2Co2TeO6", "space_group": "C2/m", "property": "orbital make-up of the electronic states", "method": {"name": "r²SCAN+U (U = 2.3 eV on Co), with Löwdin's projections of the states", "program": "our DFT code", "known_error": "In our tests on eleven compounds of Cr to Ni, VASP's U, which acts on other orbitals than our DFT code's, gave the d states 1 to 9 points more of the valence edge, in one made the lowest empty state another band's, and moved the d states' centre up by up to 0.4 eV and the anion's p down by up to 0.6 in the five where those were compared, while another choice of orbitals often changes a share by 10 to 60% of itself."}, "notes": ["Our DFT code projects the states on free atoms' orbitals, made orthogonal by Löwdin's method, and our own script averages over energy, so counts and shares are approximate.", "A shell's centre is the mean energy of the middle 80% of its filled states, over all its element's atoms, and its marks are the means around their 10% and 90% points. Its count includes its share of the bonds, so a formally empty shell has one too.", "What a shell has below the lowest energy that is counted, as in the 2s bands of N, O and F, is left out, so its count can be short.", "Energies are from the valence-band top, and states are counted down to −12 eV, or −17 for Te 5s. A shell may have gaps between its marks, so its centre is a mean and needn't be a level. Weight in a distant band can pull a mark far out, and the centre too.", "The U lowers the filled states of the shell that it acts on and raises the empty ones, so these figures depend on its size.", "The shares of the highest filled and the lowest empty state are means over any states that are degenerate with them. Those within 0.3 eV can differ, since a flatter band nearby can outweigh that state.", "These states are calculated without spin–orbit coupling, which would split Te 5p.", "The remaining notes are on the crystal's structure and ground state.", "In our tests on oxides, the gap in r²SCAN with a U missed measured ones by 0.5 eV on average, and was about as often too wide as too narrow.", "r²SCAN+U can choose the wrong magnetic order, or give one to a crystal that really has none."], "caution": "Some of these results are doubtful; see the notes after them.", "structure": {"cell": {"a": 5.368, "b": 9.081, "c": 5.749, "beta": 109.62}, "sites": [["Na", "4g", 0, 0.1781, 0], ["Co", "4h", 0, 0.3358, 0.5], ["Te", "2c", 0, 0, 0.5], ["O", "4i", 0.2322, 0, 0.3041], ["O", "8j", 0.2201, 0.1569, 0.6961]], "relaxed_in": "r²SCAN+U (U = 2.3 eV on Co)", "starting_structure": "a calculated one from the Open Quantum Materials Database"}, "values": {"filled_shells": {"Co 3d": {"electrons_per_atom": 7.2, "centre_eV": -2.63, "lower_mark_eV": -5.2, "upper_mark_eV": -0.4}, "Te 5s": {"electrons_per_atom": 0.7, "centre_eV": -10.01, "lower_mark_eV": -10.2, "upper_mark_eV": -8.9}, "Te 5p": {"electrons_per_atom": 1.3, "centre_eV": -6.13, "lower_mark_eV": -6.5, "upper_mark_eV": -4.0}, "O 2p": {"electrons_per_atom": 5.1, "centre_eV": -3.32, "lower_mark_eV": -6.1, "upper_mark_eV": -1.1}}, "shares_within_0.3_eV_of_the_valence_band_top_percent": {"Co 3d": 59, "O 2p": 39, "the rest": 1}, "shares_within_0.3_eV_of_the_conduction_band_bottom_percent": {"O 2p": 24, "Co 3d": 16, "Te 5s": 14, "the rest": 45}, "shares_of_the_highest_filled_state_percent": {"Co 3d": 62, "O 2p": 37, "the rest": 1}, "shares_of_the_lowest_empty_state_percent": {"O 2p": 21, "Te 5s": 13, "Co 3d": 12, "the rest": 54}}, "ground_state": {"method": "r²SCAN+U", "program": "our DFT code", "energy_above_hull_meV_per_atom": 0, "magnetic_order": "antiferromagnetic"}, "notes_on_the_results": {"notes": ["The rest of the states lies in shells that aren't named, such as most elements' outer s, or in no orbital, as between the atoms. At the conduction-band bottom it is so large that the named shells are a poor description. Most metals' empty p shells aren't projected on, so their neighbours' counts and shares take in part of that weight.", "The remaining notes are on the crystal's structure and ground state.", "The electrons with a U may settle in several states, and this is the lowest that a search found in this cell."]}, "run_times": {"this_property": ["Our DFT code, r²SCAN+U single point with density of states (22 atoms, 75 k-points, 770-point k-mesh for the density of states, spin-polarised): 4.7 min on 16 vCPUs (Intel Xeon)."]}}